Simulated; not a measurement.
{"series": "HCO* → CH* + O* on Rh(111)", "what_changes": "the layer that covers the face", "about": "These values are gathered from the members' own records, and the series may have further members that aren't given here. A pair of members is compared in the methods that have both. The methods disagree on it if two put it in opposite orders, each by more than any stated margin, and it's otherwise too close to tell if one is within that margin. Signs are counted likewise. A percentage is null where the mean size is within the margin. Agreement between methods doesn't show that they're right.", "quantities": [{"quantity": "the top above the reactants, in eV", "methods_and_checks": ["Plane-wave PAW DFT. rev-vdW-DF2 made the structures and vibrations, from starts that learned potentials proposed, and r²SCAN+rVV10, optB88-vdW and RPBE are single points on those structures. optB88-vdW is close kin to rev-vdW-DF2, so their agreement shows little. RPBE has no dispersion, so it binds large fragments too weakly, to the slab and to each other. A star marks what is adsorbed. Energies are electronic, with no zero-point energy unless they say so. PET-MAD ran with D3 dispersion. A covered cell keeps its whole layer, and no barrier to getting through that is counted. Against 15 barriers of small molecules on Ru, Rh, Ir and NiAl, derived from measurements (three are those of functionals that match molecular beams, one of them RPBE), the mean absolute error was 0.41 eV (46% of the mean size) in rev-vdW-DF2, 0.50 (55%) in r²SCAN+rVV10, 0.35 (39%) in optB88-vdW and 0.16 (18%) in RPBE. On average rev-vdW-DF2 put the 7 from the gas 0.56 eV (77%) too low, the 5 splittings on the surface 0.29 eV (31%) too low and the 3 recombinations 0.28 eV (22%) too high. In rev-vdW-DF2, 29 differences between them of over 0.2 eV (0.87 on average) were 58% off, and 86% had the right sign. So rev-vdW-DF2 missed our pass mark (0.2 eV and 25%, with differences under 50% off and 85% right in sign). RPBE met it. Trends between faces are barely tested. No measured case had a halogen, a precursor or a large ligand, or was on Mo or a silicide. That check is of clean faces. Among spectators only two values were checked, water's binding among O on Ru and CO's barrier to burning among O on Rh (with 0.44 of a layer, against the measured 0.5), and the mean absolute error was 0.18 eV (20% of the mean size) in rev-vdW-DF2, 0.33 (37%) in r²SCAN+rVV10, 0.18 (21%) in optB88-vdW and 0.27 (30%) in RPBE. These are too few for a pass."], "members": [{"member": "none", "rev-vdW-DF2": 1.28, "r²SCAN+rVV10": 1.32, "optB88-vdW": 1.32, "RPBE": 1.38}, {"member": "C*, 4 in the cell, or 4.0 a nm²", "note": "Its own record lists doubts. ", "rev-vdW-DF2": 1.55, "r²SCAN+rVV10": 1.61, "optB88-vdW": 1.57, "RPBE": 1.59}, {"member": "CHC*, 4 in the cell, or 4.0 a nm²", "note": "Its own record lists doubts.", "rev-vdW-DF2": 1.64, "r²SCAN+rVV10": 1.66, "optB88-vdW": 1.68, "RPBE": 1.74}, {"member": "O*, 8 in the cell, or 7.9 a nm²", "note": "Its own record lists doubts. ", "rev-vdW-DF2": 1.87, "r²SCAN+rVV10": 1.93, "optB88-vdW": 1.97, "RPBE": 2.05}], "agreement": {"margin": 0.05, "all methods but RPBE": {"on_each_member's_sign": {"agree": 4, "disagree": 0}, "on_each_pair's_order": {"agree": 5, "disagree": 0, "too_close_to_tell": 1}}, "all methods": {"on_each_member's_sign": {"agree": 4, "disagree": 0}, "on_each_pair's_order": {"agree": 5, "disagree": 0, "too_close_to_tell": 1}}, "r²SCAN+rVV10 against rev-vdW-DF2": {"on_each_member's_sign": {"agree": 4, "disagree": 0}, "on_each_pair's_order": {"agree": 5, "disagree": 0, "too_close_to_tell": 1}, "mean_difference": 0.045, "mean_absolute_difference_as_percent_of_the_mean_size": 2.8, "mean_absolute_difference_in_changes_between_members_as_percent_of_their_mean_size": 7.5}, "optB88-vdW against rev-vdW-DF2": {"on_each_member's_sign": {"agree": 4, "disagree": 0}, "on_each_pair's_order": {"agree": 6, "disagree": 0}, "mean_difference": 0.05, "mean_absolute_difference_as_percent_of_the_mean_size": 3.2, "mean_absolute_difference_in_changes_between_members_as_percent_of_their_mean_size": 12.9}, "RPBE against rev-vdW-DF2": {"on_each_member's_sign": {"agree": 4, "disagree": 0}, "on_each_pair's_order": {"agree": 6, "disagree": 0}, "mean_difference": 0.105, "mean_absolute_difference_as_percent_of_the_mean_size": 6.6, "mean_absolute_difference_in_changes_between_members_as_percent_of_their_mean_size": 22.6}}}]}